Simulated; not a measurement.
{"formula": "WICl3", "space_group": "C2/m", "property": "band gap", "method": {"name": "HSE06, without phonons or spin–orbit coupling", "program": "dft", "known_error": "In our one test on a magnet of a 4d or 5d metal HSE06's gap was about 2 eV wider than the measured one, and in 44 magnetic insulators of 3d metals it missed by 0.7 eV on average."}, "notes": ["Whether the gap is direct is judged in the zone of the magnetic cell, which is twice as large as the crystal's primitive cell and folds its bands.", "Spin–orbit coupling, which is left out, may narrow this gap.", "In our tests on 207 iodides, it took 0.2 eV off the gap in the median, and up to 0.5.", "An atomic sphere holds only a third to three quarters of a 4d or 5d ion's spin.", "The remaining notes are on the crystal's structure and ground state.", "The magnetic orders were compared without spin–orbit coupling, which is strong on W, and can change which is lowest.", "r²SCAN+U+rVV10 can choose the wrong magnetic order, or give one to a crystal that really has none.", "With a U, an order of the d orbitals can distort a crystal far more than it really does."], "caution": "The crystal's structure or ground state is in some doubt; see the notes after the results.", "values": {"band_gap_eV": 1.17, "gap_type": "indirect, but nearly direct", "least_direct_gap_eV": 1.2, "band_gap_with_spin_orbit_eV": null, "sizes_of_the_largest_moments_within_atomic_spheres_μB": {"W": 1.16}}, "structure": {"cell": {"a": 12.141, "b": 8.112, "c": 7.601, "beta": 130.59}, "sites": [["W", "4i", 0.0009, 0, -0.235], ["I", "4i", 0.2095, 0, 0.7164], ["Cl", "4i", 0.1856, 0, 0.1868], ["Cl", "8j", 0.0039, 0.2861, 0.2459]], "relaxed_in": "r²SCAN+U+rVV10 (U = 3 eV on W)", "starting_structure": "a calculated one from the Open Quantum Materials Database"}, "ground_state": {"method": "r²SCAN+U+rVV10", "program": "dft", "energy_above_hull_meV_per_atom": 116, "band_gap_eV": 1.2, "band_gap_with_spin_orbit_eV": 1.2, "magnetic_order": "antiferromagnetic"}, "notes_on_the_results": {"notes": ["HSE06 with spin–orbit coupling isn't set up here for magnets. The change that the coupling makes in r²SCAN+U+rVV10 would leave a gap of 1.16 eV, but what it does to this partly filled shell there needn't hold in HSE06.", "The remaining notes are on the crystal's structure and ground state.", "A U works against bonds between atoms of Mo or W, and favours moments in their place. In this crystal, atoms of Mo or W have moments, and their polyhedra share edges or faces. Not all such neighbours really bond. But if these do, their moments, their couplings and the gap may be false, and a form with shorter bonds may be more stable.", "The gap in r²SCAN+U+rVV10 may be too narrow, but a U on Mo or W can also open a gap in a crystal that is really a metal."]}, "run_times": {"this_property": ["HSE06 single point with band energies, 2 runs (20 atoms, 12 k-points, bands at 7 k-points, spin-polarised): 34 s to 2.0 min each on 16 vCPUs.", "PBEsol+U single point, 2 runs (20 atoms, 4 k-points, spin-polarised): 8 to 9 s each on 4 vCPUs (Intel Xeon).", "PBEsol+U search for the lowest filling of the orbitals (20 atoms, 4 k-points, spin-polarised, light settings): 99 s on 4 vCPUs (Intel Xeon).", "Together these used 48 vCPU-minutes."]}}